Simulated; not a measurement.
{"formula": "Cs2KIn3F12", "space_group": "R-3m", "property": "refractive index and optical absorption", "method": {"name": "r²SCAN by independent particles, moved to HSE06's gap, without excitons, local fields, phonons or spin–orbit coupling", "program": "dft", "known_error": "In our tests on 54 crystals with direct gaps over 1.2 eV, it missed the refractive index measured below the gap by 3% on average, while Abbe numbers were about a quarter too high, and absorption near the edge was often only half the measured."}, "notes": ["The onsets rest on HSE06's gap, which is too narrow in such halides, and leave out excitons, which lower a real edge and so take back part of that error. In our tests on five, that gap lay from 1.5 eV under the measured edge of absorption to 0.3 above it.", "The remaining notes are on the crystal's structure and ground state.", "The gap of a halide in r²SCAN is typically 25 to 35% too narrow, by our tests."], "structure": {"cell": {"a": 8.006, "c": 18.739}, "sites": [["Cs", "6c", 0, 0, 0.3819], ["K", "3a", 0, 0, 0], ["In", "9d", 0.5, 0, 0.5], ["F", "18h", 0.1283, 0.8717, 0.155], ["F", "18h", 0.1534, 0.8466, 0.7263]], "relaxed_in": "r²SCAN", "starting_structure": "a calculated one from the Alexandria database"}, "values": {"refractive_index_at_long_wavelengths": 1.44, "electronic_permittivity": 2.08, "refractive_index_at_589_nm": 1.45, "refractive_index_at_589_nm_by_polarisation": {"across c": 1.44, "along c": 1.46}, "birefringence_at_long_wavelengths": 0.018, "birefringence_at_589_nm": 0.02, "abbe_number": 77, "onset_of_direct_absorption_at_1_per_μm_eV": 6.98, "onset_above_band_gap_eV": 0.23, "onset_of_direct_absorption_at_10_per_μm_eV": 7.74, "direct_absorption_at_589_nm_per_μm": 0, "efficiency_of_an_ideal_solar_cell_0.5_μm_thick_by_direct_absorption_percent": 0.0}, "ground_state": {"method": "r²SCAN", "program": "dft", "energy_above_hull_meV_per_atom": 18, "magnetic_order": "none"}, "notes_on_the_results": {"notes": ["Every transition is moved up by 1.27 eV, which makes the least direct gap 6.76 eV, as in HSE06. That is also its band gap.", "The transition across r²SCAN's least direct gap, at Γ, is forbidden or nearly so: its Kane energy 2|p|²/m is under 0.01 eV. The first transition at that point whose mean Kane energy is 1 eV or more lies 0.20 eV higher.", "Some polarisation reaches 1 per μm at 6.97 eV, and at 7.47 eV all of them do, a spread of 0.50 eV. By axis, it is first reached at 6.97 eV across c and 7.47 eV along c.", "Up to 14 eV, the mean ε₂, smoothed by 0.1 eV, has 5 peaks, of which the lowest in energy and the most prominent are 1.1 at 8.8 eV, 0.97 at 9.5 eV, 1.1 at 10.6 eV and 1.3 at 12.5 eV."]}, "run_times": {"this_property": ["HSE06 single point with band energies (18 atoms, 16 k-points, bands at 3 k-points): 39 s on 16 vCPUs (Intel Xeon).", "r²SCAN single point with independent-particle optics (18 atoms, 4×4×4 k-mesh, 143 bands, k·p interpolation between the k-points): 79 s on 4 vCPUs (Intel Xeon).", "r²SCAN single point with independent-particle optics (18 atoms, 4×4×4 k-mesh, 1 k-point for the optics, 41 empty bands): 28 s on 4 vCPUs (Intel Xeon).", "Together these used 18 vCPU-minutes."]}}